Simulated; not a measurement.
{"formula": "Cs3Pr2HoSe6", "space_group": "C2/m", "property": "effective masses", "method": {"name": "r²SCAN+rVV10 without spin–orbit coupling or phonons, as the bare bands' conductivity masses, averaged over each edge's carriers at 300 K", "program": "Our DFT code and BoltzTraP2 26.3.1", "known_error": "We have no test with 4f electrons in the core, and in our tests against HSE06 with spin–orbit coupling, r²SCAN's mean masses were 8% off for the electrons of 12 semiconductors and 13% off for the holes of nine, which were mostly too light."}, "notes": ["A carrier's mass is the harmonic mean over directions.", "The distance to the next band is the least at one k-point, among the states within 0.1 eV of the edge.", "Real 4f levels, which are left out, can lie within the gap, and then take the place of a band edge.", "Coordinates of k are in the reciprocal axes of the conventional cell.", "The remaining notes are on the crystal's structure and ground state.", "Pr and Ho are calculated as trivalent, with their 4f electrons held in the core, so those moments and levels are left out. Their PAW files are pslibrary's, regenerated with an added f projector that was set by agreement with VASP.", "The gap in r²SCAN+rVV10 is usually too narrow, but the 4f levels that are left out, above all Pr's and Tb's, can really lie inside a wide gap, and make the real one narrower still."], "values": {"electron_mass_mₑ": 0.49, "electron_masses_by_direction_mₑ": {"at 2° from the normal to the ab plane": 0.61, "across that direction": 0.45}, "electron_density_of_states_mass_mₑ": 1.2, "effective_density_of_conduction_states_at_300_K_per_cm3": 3.3e+19, "conduction_bottom_at": "zone-boundary point k = (0, 1, 0)", "distance_to_the_next_conduction_band_eV": 0.45, "hole_mass_mₑ": 0.83, "hole_masses_by_direction_mₑ": {"along a": 0.6, "along b": 0.6, "normal to the ab plane": 3.7}, "hole_density_of_states_mass_mₑ": 1.5, "effective_density_of_valence_states_at_300_K_per_cm3": 4.7e+19, "valence_top_at": "Γ", "distance_to_the_next_valence_band_eV": 0.0}, "structure": {"cell": {"a": 7.48, "b": 12.955, "c": 8.702, "beta": 106.66}, "sites": [["Cs", "2a", 0, 0, 0], ["Cs", "4g", 0, 0.3305, 0], ["Pr", "4h", 0, 0.1664, 0.5], ["Ho", "2d", 0, 0.5, 0.5], ["Se", "4i", 0.2422, 0, 0.6917], ["Se", "8j", 0.2244, 0.3391, 0.6905]], "relaxed_in": "r²SCAN+rVV10", "starting_structure": "a calculated one from the Alexandria database"}, "ground_state": {"method": "r²SCAN+rVV10", "program": "our DFT code", "energy_above_hull_meV_per_atom": 7, "magnetic_order_without_4f_moments": "none"}, "notes_on_the_results": {"notes": ["Two bands meet at the valence top, to within 5 meV."]}, "run_times": {"this_property": ["Our DFT code, r²SCAN+rVV10 single point with band energies, 6 runs (12 atoms, 3×3×3 k-mesh): from 15 s (bands at 320 k-points) to 35 s (bands at 298 k-points) on 16 vCPUs, summing to 2.1 min.", "BoltzTraP2, band interpolation and Boltzmann transport (12 atoms, 6 bands, 646 irreducible k-points): 41 s on 4 vCPUs (AMD EPYC).", "Together these used 37 vCPU-minutes."]}}